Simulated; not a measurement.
{"formula": "RuBe2", "space_group": "P6_3/mmc", "property": "relaxed structure and formation energy", "method": {"name": "r²SCAN", "program": "dft", "known_error": "On alloys and other crystals with few anions or none in our tests, it missed measured formation enthalpies by 0.05 eV per atom and volumes by 1.5% on average. Its competing phases and elements may have used one too. Put on one zero, their energies agreed within 0.13 meV per atom in nine of ten, but about one magnetic run in fifty ended in another state."}, "notes": ["A learned potential took the relaxation's first steps, and DFT finished it. No distortion of lower symmetry was looked for, except any that an order of spins or orbitals brings, so the crystal may be unstable against one.", "The hull is built from a list of measured and predicted phases of these elements, in the same method. Most of those were relaxed by a learned potential and then loosely by DFT, which in a few left the potential's cell as it was.", "In our tests the cohesive energies of 22 transition metals missed by 0.4 eV per atom on average, and a compound carries its elements' errors in proportion.", "The states at the Fermi level are averaged over about 0.1 eV.", "A label such as Be1 counts that element's sites, in the structure's order.", "The formation energy is relative to hcp Ru and hcp Be.", "A real form can lie above another if it is made at high pressure or temperature. DFT can also misrank two forms, as r²SCAN puts rutile above anatase, and hcp Co above bcc.", "The calculation leaves out spin–orbit coupling, which is strong on Ru, and can change or remove the moments, and with them the order and any gap."], "caution": "Some of these results are doubtful; see the notes after them.", "values": {"formation_energy_eV_per_atom": -0.34, "energy_above_hull_meV_per_atom": 91, "cohesive_energy_eV_per_atom": 4.97, "band_gap_eV": 0.0, "states_at_fermi_level_per_eV_per_atom": 0.61, "unenhanced_sommerfeld_coefficient_mJ_per_K2_per_mol_of_atoms": 1.43, "density_g_per_cm3": 6.97, "volume_Å3_per_atom": 9.46, "magnetic_order": "ferromagnetic", "kind_of_order_is_decided_in_this_method": false, "net_moment_μB_per_formula_unit": 0.32, "dimensions_of_bonding": 3, "is_polar": false, "nearest_neighbours_Å": {"Be–Be": 2.13, "Ru–Be": 2.51}, "neighbours": {"Ru": "12 Be (3 at 2.51 and 9 at 2.53 Å) and 4 Ru at 2.64 Å", "Be1": "6 Be at 2.16 Å and 6 Ru at 2.53 Å [icosahedron]", "Be2": "6 Be (2 at 2.13, 2 at 2.16 and 2 at 2.19 Å) and 6 Ru (2 at 2.51 and 4 at 2.53 Å) [icosahedron]"}, "lowest_mixture_of_other_formulas": [{"formula": "Ru2Be3", "space_group": "P4/mbm", "share_of_atoms": 0.556, "formation_energy_eV_per_atom": -0.425, "structure_is_from": "Alexandria"}, {"formula": "RuBe3", "space_group": "Pmmn", "share_of_atoms": 0.444, "formation_energy_eV_per_atom": -0.4, "structure_is_from": "Alexandria"}], "energy_above_that_mixture_meV_per_atom": 74}, "measured": ["Measured on RuBe2 (phase not stated): band gap 0 eV (a metal, no gap)."], "structure": {"cell": {"a": 4.322, "c": 7.016}, "sites": [["Ru", "4f", "1/3", "2/3", 0.0617], ["Be", "2a", 0, 0, 0], ["Be", "6h", 0.8308, 0.6616, 0.25]], "relaxed_in": "r²SCAN", "before_relaxation": {"source": "a calculated one from the Materials Project", "space_group": "P6_3/mmc", "cell": {"a": 4.33, "c": 7.027}, "sites": [["Ru", "4f", "1/3", "2/3", 0.0617], ["Be", "2a", 0, 0, 0], ["Be", "6h", 0.8307, 0.6614, 0.25]]}}, "notes_on_the_results": {"notes": ["The crystal lies 91 meV per atom above another structure of this formula, one from our own calculations in space group P-62m. That structure has a formation energy of −0.432 eV per atom and 9.5 Å³ per atom, and is listed with 9 atoms in its primitive cell. On its own mesh of k-points, that structure's gap is zero in r²SCAN.", "The relaxed crystal is itself among the listed phases, one from the Materials Project, and the Materials Project or the COD lists a sample in its space group.", "The magnetic order is undecided, since the lowest states are too close to rank with confidence. DFT often gives a metal weak moments that the real one lacks, so this one's may not be real."]}, "run_times": {"relaxation_and_ground_state": ["r²SCAN single point, 11 runs (12 atoms): from 7 s (486 k-points, light settings) to 24 s (486 k-points, spin-polarised, light settings) on 4 vCPUs, summing to 2.5 min.", "r²SCAN single point, 6 runs (spin-polarised): from 7 s (12 atoms, 1,008 k-points) to 15 s (24 atoms, 300 k-points, light settings) on 16 vCPUs, summing to 69 s.", "r²SCAN relaxation (12 atoms, 486 k-points, 6 steps): 6 s on 16 vCPUs (AMD EPYC).", "r²SCAN single point with band energies (12 atoms, 1,008 k-points, bands at 174 k-points, spin-polarised): 13 s on 16 vCPUs (AMD EPYC).", "Together these used 33 vCPU-minutes."]}}